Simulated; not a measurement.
{"formula": "CaLaZn2Ga2", "space_group": "P-3m1", "property": "orbital make-up of the electronic states", "method": {"name": "r²SCAN, with Löwdin's projections of the states", "program": "our DFT code", "known_error": "In our tests on 61 crystals, our DFT code and VASP agreed within 0.05 eV on a centre and 1 point on a share nine times in ten, but another choice of orbitals often changes a share by 10 to 60% of itself, and typically moves a centre by 0.1 eV, or by 0.3 for an early metal's d and 0.7 for a metal's p."}, "notes": ["Our DFT code projects the states on free atoms' orbitals, made orthogonal by Löwdin's method, and our own script averages over energy, so counts and shares are approximate.", "A shell's centre is the mean energy of the middle 80% of its filled states, over all its element's atoms, and its marks are the means around their 10% and 90% points. Its count includes its share of the bonds, so a formally empty shell has one too.", "In our tests against measurement (in arXiv:1505.05245 and arXiv:2007.11150), r²SCAN put the d states of Zn and Cd 1.6 to 3.2 eV too high.", "Energies are from the Fermi level, and states are counted down to −12 eV, or −17 for La 5d, Zn 3d, Ga 4s and Ga 4p. A shell may have gaps between its marks, so its centre is a mean and needn't be a level. Weight in a distant band can pull a mark far out, and the centre too.", "Densities of states are of both spins, and are converged to about 5%, except beside narrow peaks and in dips. Those at the Fermi level are averaged over about 0.1 eV, so beside a steep edge they take in its tail.", "The rest of the states lies in shells that aren't named, such as most elements' outer s, or in no orbital, as between the atoms. Most metals' empty p shells aren't projected on, so their neighbours' counts and shares take in part of that weight.", "The empty d shell of Ca is projected on for the shares, and not for the counts.", "The d shells of Ca and La are wide enough to take in part of the neighbours' states, so their weight in the filled states and at the Fermi level can be too high.", "The f shell of La is empty in the free atom, so its count is mixed in from other states, and its weight in the filled states and at the Fermi level depends much on the projection."], "values": {"filled_shells": {"La 5d": {"electrons_per_atom": 2.4, "centre_eV": -1.95, "lower_mark_eV": -6.3, "upper_mark_eV": -0.2}, "La 4f": {"electrons_per_atom": 0.1, "centre_eV": -1.24, "lower_mark_eV": -4.6, "upper_mark_eV": -0.2}, "Zn 3d": {"electrons_per_atom": 9.9, "centre_eV": -7.23, "lower_mark_eV": -7.5, "upper_mark_eV": -7.0}, "Ga 4s": {"electrons_per_atom": 1.4, "centre_eV": -6.12, "lower_mark_eV": -7.8, "upper_mark_eV": -2.8}, "Ga 4p": {"electrons_per_atom": 3.1, "centre_eV": -1.66, "lower_mark_eV": -4.9, "upper_mark_eV": -0.3}}, "states_at_the_fermi_level_per_eV_per_atom": 0.45, "mean_states_per_eV_per_atom_in_ranges_from_the_fermi_level": {"−1.5 to 0 eV": 0.65, "−0.3 to 0 eV": 0.57, "0 to 0.3 eV": 0.35, "0 to 1.5 eV": 0.45}, "shares_at_the_fermi_level_percent": {"Ga 4p": 40, "La 5d": 35, "Ca 3d": 12, "La 4f": 3, "Zn 3d": 1, "Ga 4s": 1, "the rest": 9}, "states_at_the_fermi_level_per_eV_per_atom_of_its_element": {"Ca 3d": 0.31, "La 5d": 0.93, "La 4f": 0.077, "Zn 3d": 0.013, "Ga 4s": 0.009, "Ga 4p": 0.54}}, "structure": {"cell": {"a": 4.461, "c": 7.753}, "sites": [["Ca", "1a", 0, 0, 0], ["La", "1b", 0, 0, 0.5], ["Zn", "2d", "1/3", "2/3", 0.2372], ["Ga", "2d", "1/3", "2/3", 0.7534]], "relaxed_in": "r²SCAN", "starting_structure": "a calculated one from the Alexandria database"}, "ground_state": {"method": "r²SCAN", "program": "our DFT code", "energy_above_hull_meV_per_atom": 9, "magnetic_order": "none"}, "notes_on_the_results": {"notes": ["Within 1.5 eV of the Fermi level the density of states, per eV and atom and averaged over about 0.1 eV, is highest (0.93) at −0.50 eV. It stays above half of that from −1.58 to −0.03 eV, which reaches beyond those 1.5 eV. Within 1.5 eV of the Fermi level it is lowest (0.18) at +0.40 eV."]}, "run_times": {"this_property": ["Our DFT code, r²SCAN single point with density of states, 2 runs (6 atoms, 405 k-points, 2,601-point k-mesh for the density of states): 13 s each on 16 vCPUs (AMD EPYC).", "Of these, the runs added for the analysis of the shells (methods run: r²SCAN) used 3.5 vCPU-minutes.", "Of these, the runs added for the analysis of the Fermi level (methods run: r²SCAN) used 3.5 vCPU-minutes.", "A calculation may also rest on runs that weren't added for it."]}}